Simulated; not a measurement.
{"formula": "(NH4)2FeF5·H2O", "space_group": "Pbcn", "property": "a calculation that gave no result", "of": {"calculation": "magnetocrystalline anisotropy", "settings": {"functional": "r2SCAN", "self-consistent": false}}, "method": {"name": "magnetocrystalline anisotropy, for the crystal as relaxed in r²SCAN+U+rVV10 (U = 2.5 eV on Fe)", "program": "dft"}, "notes": ["The remaining notes are on the crystal's structure and ground state.", "In our tests on oxides, the gap in r²SCAN with a U missed measured ones by 0.5 eV on average, and was about as often too wide as too narrow.", "r²SCAN+U+rVV10 can choose the wrong magnetic order, or give one to a crystal that really has none."], "structure": {"cell": {"a": 10.607, "b": 8.04, "c": 7.713}, "sites": [["N", "8d", 0.1997, 0.0405, 0.0549], ["H", "8d", -0.025, 0.3788, 0.1484], ["H", "8d", 0.1156, 0.0006, 0.6067], ["H", "8d", 0.185, 0.1371, 0.9691], ["H", "8d", 0.2446, 0.0543, 0.4904], ["H", "8d", 0.2442, 0.415, 0.6531], ["Fe", "4c", 0, 0.6987, 0.25], ["O", "4c", 0, 0.4472, 0.25], ["F", "4c", 0, 0.9389, 0.25], ["F", "8d", 0.066, 0.2912, 0.5188], ["F", "8d", 0.1728, 0.3101, 0.8387]], "relaxed_in": "r²SCAN+U+rVV10 (U = 2.5 eV on Fe)", "starting_structure": "a measured one from the Crystallography Open Database"}, "ground_state": {"method": "r²SCAN+U+rVV10", "program": "dft", "energy_above_hull_meV_per_atom": 0, "magnetic_order": "antiferromagnetic"}, "notes_on_the_results": {"notes": ["The anisotropy is not settled, since the spins' response to spin–orbit coupling comes out unstable. An unstable response may be the method's fault, or the calculated collinear order may be no minimum."]}, "run_times": {"this_calculation": ["r²SCAN single point with force-theorem magnetic anisotropy, stopped by an error, 3 runs (76 atoms, 3×3×3 k-mesh, spin-polarised): 2.0 to 5.6 min each on 16 vCPUs, summing to 11 min."]}}